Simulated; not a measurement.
{"formula": "BaMgSbF", "space_group": "P4/nmm", "property": "band gap", "method": {"name": "HSE06, without phonons or spin–orbit coupling, but for the values that name the coupling", "program": "dft", "known_error": "In our tests on 150 semiconductors to which it gave 1 to 4 eV, HSE06 missed the measured gap by 0.3 eV on average, and was up to about 1 eV too narrow in ionic ones."}, "notes": ["The change that spin–orbit coupling makes to the gap is from HSE06 made self-consistent with it.", "In our tests on 16 gaps under 4 eV, HSE06 with the coupling was 0.2 eV narrower than measured on average, and it can be 1 eV narrower in an ionic crystal."], "values": {"band_gap_eV": 1.75, "gap_type": "direct", "valence_top_at": "Γ", "conduction_bottom_at": "Γ", "least_direct_gap_eV": 1.75, "band_gap_with_spin_orbit_eV": 1.53, "least_direct_gap_with_spin_orbit_eV": 1.53}, "structure": {"origin_choice": 2, "cell": {"a": 4.596, "c": 9.705}, "sites": [["Ba", "2c", 0.25, 0.25, 0.3616], ["Mg", "2a", 0.75, 0.25, 0], ["Sb", "2c", 0.25, 0.25, 0.8225], ["F", "2b", 0.75, 0.25, 0.5]], "relaxed_in": "r²SCAN+rVV10", "starting_structure": "a calculated one, made by putting other elements into a structure from the Materials Project or the Crystallography Open Database and relaxing it with the learned potential PET-OMat"}, "ground_state": {"method": "r²SCAN+rVV10", "program": "dft", "energy_above_hull_meV_per_atom": 0, "band_gap_eV": 1.54, "band_gap_with_spin_orbit_eV": 1.34, "magnetic_order": "none"}, "run_times": {"this_property": ["HSE06 single point with band energies (8 atoms, 75 k-points, bands at 4 k-points): 19 s on 16 vCPUs (AMD EPYC).", "HSE06 single point (8 atoms, 16 k-points): 6 s on 16 vCPUs (AMD EPYC).", "HSE06+SOC single point (8 atoms, 16 k-points): 20 s on 16 vCPUs (AMD EPYC).", "Together these used 12 vCPU-minutes."]}}